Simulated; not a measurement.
{"formula": "Ag(C2H6N2S)(CN)", "space_group": "P-1", "property": "Bader charges", "method": {"name": "r²SCAN+rVV10, with Bader's analysis of the density", "program": "our DFT code", "known_error": "In our tests on over 100 crystals, our DFT code's and VASP's mean charges of an element differed by 0.01 e in the median, and by about 0.3 e at most, in perchlorates, where our DFT code's match a calculation with all the electrons."}, "notes": ["Sites are numbered by element in the order of the structure's list, and are given only where an element's atoms differ by 0.05 e or more.", "A Bader charge is not an oxidation state: in a salt it's usually smaller, and in an alloy it also counts how the atoms share the space.", "Our own script averages the atoms' charges, and gives any maximum of the density on a bond between two like atoms of a non-metal or metalloid to those atoms.", "The remaining notes are on the crystal's structure and ground state.", "r²SCAN+rVV10 puts Cu's and Ag's filled d levels too high, so such a compound's gap is typically 0.6 to 1.1 eV too narrow, and can close."], "structure": {"cell": {"a": 3.979, "b": 9.26, "c": 9.59, "alpha": 115.69, "beta": 98.68, "gamma": 94.2}, "sites": [["Ag", "2i", 0.2078, 0.1416, 0.0207], ["C", "2i", 0.1232, 0.1192, 0.2231], ["C", "2i", 0.3102, 0.5852, 0.3804], ["C", "2i", 0.4184, 0.7202, 0.217], ["N", "2i", 0.0903, 0.1186, 0.3416], ["N", "2i", 0.2546, 0.6018, 0.2357], ["N", "2i", 0.3623, 0.1614, 0.6632], ["H", "2i", 0.1526, 0.473, 0.3578], ["H", "2i", 0.0964, 0.5115, 0.1385], ["H", "2i", 0.2401, 0.6876, 0.4776], ["H", "2i", 0.2428, 0.0701, 0.6786], ["H", "2i", 0.2993, 0.1577, 0.5541], ["H", "2i", 0.5798, 0.577, 0.4156], ["S", "2i", 0.3329, 0.7119, 0.0309]], "relaxed_in": "r²SCAN+rVV10", "starting_structure": "a measured one from the Crystallography Open Database"}, "values": {"mean_charges_e": {"Ag": 0.47, "C": 0.74, "N": -1.37, "H": 0.27, "S": -0.22}, "charges_of_unlike_sites_e": {"C1": 0.79, "C2": 0.33, "C3": 1.09, "N1": -1.47, "N2": -1.3, "N3": -1.33, "H1": 0.05, "H2": 0.47, "H3": 0.08, "H4": 0.49, "H5": 0.51, "H6": 0.04}, "mean_basin_volumes_Å3": {"Ag": 21.3, "C": 9.4, "N": 17.1, "H": 4.7, "S": 25.1}}, "ground_state": {"method": "r²SCAN+rVV10", "program": "our DFT code", "energy_above_hull_meV_per_atom": 170, "magnetic_order": "none"}, "notes_on_the_results": {"notes": ["The remaining notes are on the crystal's structure and ground state.", "Its volume ends 7% smaller than in the measured structure from which it began. The calculation leaves out thermal and zero-point expansion."]}, "run_times": {"this_property": ["Our DFT code, r²SCAN+rVV10 single point with Bader charges (28 atoms, 160 k-points): 21 s on 16 vCPUs (AMD EPYC)."]}}